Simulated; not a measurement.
{"formula": "Y6Pt13Al4", "space_group": "Im-3m", "property": "thermal expansion", "method": {"name": "the quasi-harmonic approximation to first order (Grüneisen's relation), by finite displacements in r²SCAN", "program": "The DFT code for the forces and stresses, with our own scripts for the phonons and their sums", "known_error": "In our test of r²SCAN on 24 metals, mostly elements, the mean coefficient near 300 K was typically 10% from the measured one, and nine in ten were within 27%."}, "notes": ["The phonons are frozen waves at one special wavevector, in a supercell of 46 atoms, with the crystal pulled and pushed by up to 0.8%.", "The modes and the stiffness are kept as at 0 K, so above 300 K a real crystal's coefficient usually rises further than these do.", "The full quasi-harmonic approximation, which lets the crystal soften as it swells, is no surer than the first order. Here the full approximation takes each frequency as a straight line in the strain. In our test on seven cubic crystals, a fifth to a third of its rise over the first-order value came from that simplification.", "In our test, a finer set of wavevectors typically moved the Grüneisen parameter of a group of modes by under 0.1, but by up to 0.4, and its mean frequency by up to 6%.", "The listed modes are at the volume of 0 K, and their Grüneisen parameters are for pressure from all sides. A single mode's is less sure than a group's, above all at a low frequency.", "Left out are defects, melting and other changes of phase, and any anharmonicity beyond the modes' shift with strain.", "A mean coefficient is over the directions, and at one temperature unless a range is named. The bulk moduli are Reuss's bound. Those at 0 and 300 K are the static lattice's at those temperatures' volumes, so they have only the softening that comes from swelling. The modes are grouped by frequency, and their Grüneisen parameters are weighted by heat capacity. Those, the thermal pressures and any compliances are at the volume of 0 K with zero-point motion, and the mean coefficient is the thermal pressure over three times the modulus there.", "The values leave out spin–orbit coupling."], "values": {"mean_linear_expansion_at_300_K_1e-6_per_K": 8.6, "mean_linear_expansion_by_temperature_1e-6_per_K": {"100 K": 6.3, "200 K": 8.1, "300 K": 8.6, "400 K": 8.8, "500 K": 8.9, "700 K": 9.0, "1000 K": 9.1, "1300 K": 9.1}, "mean_linear_expansion_from_300_to_1000_K_1e-6_per_K": 8.9, "fully_quasi_harmonic_expansion_at_300_K_1e-6_per_K": 9.0, "mean_gruneisen_parameter_at_300_K": 1.88, "mean_frequency_by_third_of_the_modes_cm-1": {"lowest": 82, "middle": 126, "highest": 234}, "gruneisen_parameter_by_third_of_the_modes": {"lowest": 1.5, "middle": 2.2, "highest": 2.0}, "part_of_mean_expansion_by_third_of_the_modes_1e-6_per_K": {"lowest": 2.3, "middle": 3.4, "highest": 2.9}, "thermal_pressure_at_300_K_MPa_per_K": 4.0, "zero_point_swelling_percent_of_volume": 0.29, "volume_at_300_K_Å3_per_atom": 18.72, "density_at_300_K_g_per_cm3": 12.26, "static_bulk_modulus_GPa": 157, "bulk_modulus_at_0_K_GPa": 155, "bulk_modulus_at_300_K_GPa": 151, "heat_capacity_at_constant_pressure_at_300_K_J_per_K_mol_atoms": 24.2, "specific_heat_at_300_K_J_per_g_K": 0.176, "electrons_part_of_heat_capacity_J_per_K_mol_atoms": 0.2, "calculated_wavevectors": [{"at": "H", "modes_as_cm-1_and_gruneisen_parameter": [[60, 1.4], [60, 1.4], [60, 1.4], [64, 1.2], [64, 1.2], [64, 1.2], [67, 0.9], [67, 0.9], [67, 0.9], [82, 0.8], [82, 0.8], [85, 0.7], [90, 2.4], [90, 2.4], [90, 2.4], [95, 1.3], [95, 1.3], [95, 1.3], [99, 2.1], [99, 2.1], [99, 2.1], [104, 2.0], [104, 2.0], [107, 1.6], [107, 1.6], [107, 1.6], [111, 2.5], [111, 2.5], [111, 2.4], [111, 2.4], [111, 2.4], [116, 2.2], [116, 2.2], [116, 2.2], [127, 2.1], [127, 2.1], [127, 2.1], [134, 2.6], [134, 2.6], [134, 2.6], [146, 2.0], [146, 2.0], [146, 2.0], [148, 2.0], [148, 2.0], [152, 2.7], [152, 2.7], [152, 2.7], [155, 2.4], [155, 2.4], [155, 2.4], [170, 2.26], [173, 1.9], [174, 2.67], [177, 2.42], [177, 2.42], [177, 2.42], [200, 1.03], [203, 1.04], [203, 1.04], [203, 1.04], [336, 2.01], [336, 2.01], [336, 2.01], [344, 1.88], [344, 1.88], [344, 1.88], [354, 1.81], [354, 1.81]]}]}, "measured": ["Measured: volume 18.30 Å³/atom (293 K, diffraction)."], "structure": {"cell": {"a": 9.486}, "sites": [["Y", "12e", 0.3005, 0, 0], ["Pt", "2a", 0, 0, 0], ["Pt", "24h", 0, 0.3204, 0.3204], ["Al", "8c", 0.25, 0.25, 0.25]], "relaxed_in": "r²SCAN", "starting_structure": "a measured one from the Crystallography Open Database"}, "ground_state": {"method": "r²SCAN", "program": "dft", "energy_above_hull_meV_per_atom": 0, "magnetic_order": "none"}, "notes_on_the_results": {"notes": ["The wavevectors were chosen by the learned potentials PET-OMAD and PET-MAD, which give 8.4 and 8.7 × 10⁻⁶/K for the mean coefficient at 300 K, on structures that the potentials relaxed and DFT didn't. In our tests on smaller cells such a set typically missed a denser one's mean coefficient by 1%, and one time in ten by 4%.", "No mode at these wavevectors has a negative Grüneisen parameter.", "In DFT the crystal has no imaginary mode at the wavevectors that were calculated for these numbers, near the volume that zero-point motion gives it. The electrons are smeared by 0.25 eV, which can hide an instability that comes from states near the Fermi level. The crystal is stable throughout the zone in the learned potentials PET-OMAD, PET-MAD and PET-OMat, on structures that the potentials relaxed and DFT didn't.", "A separate calculation of its harmonic spectrum, by frozen waves, found no imaginary mode at its own wavevectors."]}, "run_times": {"this_property": ["The learned potential PET-OMAD, relaxation, and quasi-harmonic phonons in supercells (23-atom unit cell): 2.4 min on 4 vCPUs (AMD EPYC).", "The learned potential PET-MAD, relaxation, and quasi-harmonic phonons in supercells (23-atom unit cell): 2.6 min on 4 vCPUs (AMD EPYC).", "The learned potential PET-OMat, relaxation, and quasi-harmonic phonons in supercells (23-atom unit cell): 2.3 min on 4 vCPUs (AMD EPYC).", "r²SCAN single point, 10 runs (23 atoms, 5×5×5 k-mesh): 19 to 29 s each on 4 vCPUs (Intel Xeon), summing to 4.2 min.", "r²SCAN single point, 6 runs (46 atoms, 36 k-points): 59 to 89 s each on 16 vCPUs (Intel Xeon), summing to 7.8 min.", "Together these used 2.8 vCPU-hours."]}}